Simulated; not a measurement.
{"formula": "CsAcGeO4", "space_group": "P2_1/m", "property": "refractive index and optical absorption", "method": {"name": "r²SCAN by independent particles, moved to HSE06's gap, without excitons, local fields, phonons or spin–orbit coupling", "program": "dft", "known_error": "In our tests on 54 crystals with direct gaps over 1.2 eV, it missed the refractive index measured below the gap by 3% on average, while Abbe numbers were about a quarter too high, and absorption near the edge was often only half the measured."}, "notes": ["The remaining notes are on the crystal's structure and ground state.", "The gap in r²SCAN is typically 20 to 30% too narrow, by our tests."], "structure": {"cell": {"a": 6.216, "b": 5.932, "c": 8.124, "beta": 105.91}, "sites": [["Cs", "2e", 0.2093, 0.25, 0.4316], ["Ac", "2e", 0.2673, 0.25, 0.9457], ["Ge", "2e", 0.7341, 0.25, 0.8348], ["O", "2e", 0.9095, 0.25, 0.6996], ["O", "2e", 0.9126, 0.25, 0.047], ["O", "4f", 0.4496, 0.5185, 0.1816]], "relaxed_in": "r²SCAN", "starting_structure": "a calculated one from the Alexandria database"}, "values": {"refractive_index_at_long_wavelengths": 1.73, "electronic_permittivity": 2.99, "refractive_index_at_589_nm": 1.75, "refractive_index_at_589_nm_by_polarisation": {"along b": 1.74, "nearly perpendicular to the ab plane": 1.74, "at 6° from a": 1.78}, "birefringence_at_long_wavelengths": 0.041, "birefringence_at_589_nm": 0.043, "abbe_number": 48, "onset_of_direct_absorption_at_1_per_μm_eV": 5.44, "onset_above_band_gap_eV": 0.17, "onset_of_direct_absorption_at_10_per_μm_eV": 6.34, "direct_absorption_at_589_nm_per_μm": 0, "efficiency_of_an_ideal_solar_cell_0.5_μm_thick_by_direct_absorption_percent": 0.0}, "ground_state": {"method": "r²SCAN", "program": "dft", "energy_above_hull_meV_per_atom": 34, "magnetic_order": "none"}, "notes_on_the_results": {"notes": ["Every transition is moved up by 0.93 eV, which makes the least direct gap 5.27 eV, as in HSE06. That is also its band gap.", "The transition across r²SCAN's least direct gap, at Γ, is allowed: its Kane energy 2|p|²/m is 1.24 eV, as a mean over polarisations.", "Some polarisation reaches 1 per μm at 5.30 eV, and at 5.83 eV all of them do, a spread of 0.53 eV. The first polarisation lies along b and the last at 26° from c, 90° apart.", "Up to 12 eV, the mean ε₂, smoothed by 0.1 eV, has peaks of 3.1 at 8.3 eV and 3.5 at 10.5 eV.", "The onsets share the error of HSE06's gap. In our tests on crystals other than halides to which it gave 4 to 6 eV, HSE06 missed 14 measured band gaps by 0.4 eV on average, nearly always too narrow, and 28 edges of absorption by as much, either way."]}, "run_times": {"this_property": ["HSE06 single point with band energies (14 atoms, 24 k-points, bands at 5 k-points): 11 s on 16 vCPUs (AMD EPYC).", "r²SCAN single point with independent-particle optics, 2 runs (14 atoms, 60 k-points): 31 s (1 k-point for the optics, 54 empty bands) and 8.1 min (80 empty bands, k·p interpolation between the k-points) on 4 vCPUs (Intel Xeon).", "Together these used 37 vCPU-minutes."]}}